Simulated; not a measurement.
{"formula": "RhPt2Zn", "space_group": "Cmmm", "property": "optical response and colour of a metal", "method": {"name": "r²SCAN", "program": "dft", "known_error": "In our tests on 21 metals, its reflectance near 633 nm missed the measured one by 4 percentage points in the median, but by 19 to 28 in copper, TiN and AuAl₂, and in an earlier test by 38 in VN."}, "notes": ["The spectrum is that of independent particles, without local fields or spin–orbit coupling. The free electrons' damping isn't calculated, but taken as 0.1 eV. The transitions between bands are smeared by 0.1 eV, and their lifetimes, which would smooth peaks and dips, are left out.", "A reflectance is a flat surface's at normal incidence, and the colour is that of its mirror reflection in daylight. They and ε are means over polarisations. The film is free-standing and has that mean ε, and the sunlight is AM1.5G. The sphere is far smaller than the wavelength, and a value for a range is a mean over photon energy.", "The lowest plasmon is taken as the first energy at which ε₁ rises through zero with an ε₂ under 2, or under 5 if that zero is sharp."], "values": {"unscreened_plasma_energy_of_free_electrons_eV": 7.18, "least_unscreened_plasma_energy_over_polarisations_eV": 6.39, "polarisation_of_plasmon_and_onset": "along c", "lowest_plasmon_eV": null, "interband_onset_eV": null, "reflectance_percent": {"450 nm": 62, "550 nm": 70, "633 nm": 73, "650 nm": 74}, "permittivity_at_633_nm": {"ε1": -16, "ε2": 20}, "interband_ε2": {"0.5 eV": 99, "0.75 eV": 52, "1 eV": 44, "1.25 eV": 36, "1.5 eV": 30, "2 eV": 19, "3 eV": 12, "5 eV": 6.2}, "plasmonic_quality_−ε1/ε2_at_633_nm": 0.81, "colour_CIELAB": {"L*": 87, "a*": -1, "b*": 7, "C*": 7}, "sunlight_absorbed_by_an_opaque_piece_percent": 25, "daylight_through_a_10_nm_film_percent": 21, "width_of_hyperbolic_range_eV": 0.0, "absorption_of_a_small_sphere_in_water_um2_per_um3": {"400 to 700 nm": 15, "700 to 1350 nm": 2.7}, "mean_interband_ε2_from_800_to_2500_nm": 47}, "structure": {"cell": {"a": 5.514, "b": 7.584, "c": 2.747}, "sites": [["Rh", "2a", 0, 0, 0], ["Pt", "4f", 0.25, 0.25, 0.5], ["Zn", "2b", 0.5, 0, 0]], "relaxed_in": "r²SCAN", "starting_structure": "a calculated one from the Alexandria database"}, "ground_state": {"method": "r²SCAN", "program": "dft", "energy_above_hull_meV_per_atom": 0, "magnetic_order": "none"}, "notes_on_the_results": {"notes": ["The free electrons' plasma energy is 7.18 eV (6.8 along a, 6.4 along b and 8.2 along c). The plasmon is given for light polarised along c, where the crystal conducts best. That polarisation's ε₁ first rises through zero at 5.67 eV, but with an ε₂ of 5.1 that is too damped to count as a plasmon. That polarisation has no plasmon up to 24 eV.", "For light polarised along c, the ε₂ of the transitions between bands is already over 1 at 0.3 eV, the lowest energy that is looked at, so no onset is given.", "At 633 nm, depending on the polarisation, it reflects 69% along a, 71% along b and 78% along c, a contrast of 9 points.", "The absorption of a small sphere of it in water has no strong, clear peak between 0.5 and 5 eV, but rises to 82 μm² per μm³ by 5 eV. The sphere's plasmon needs ε₁ near −3.5 and a small ε₂.", "From 5.68 eV to 6.58 eV, ε₁ is negative for one polarisation and positive for another. But to count as hyperbolic it has to be larger in size than ε₂ in both, and no such range is 0.05 eV wide. Within that stretch it comes nearest at 5.96 eV, where ε is −0.77 + 5.8i along a, −0.06 + 5.2i along b and 0.44 + 5.9i along c."]}, "run_times": {"this_property": ["r²SCAN single point with independent-particle optics (4 atoms, 1,024 k-points, 69 bands, k·p interpolation between the k-points): 57 s on 4 vCPUs (AMD EPYC)."]}}